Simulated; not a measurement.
{"formula": "Ba4Sr9Ca2", "space_group": "P-1", "property": "Bader charges", "method": {"name": "r²SCAN, with Bader's analysis of the density", "program": "our DFT code", "known_error": "In our tests on over 100 crystals, our DFT code's and VASP's mean charges of an element differed by 0.01 e in the median, and by about 0.3 e at most, in perchlorates, where our DFT code's match a calculation with all the electrons."}, "notes": ["Sites are numbered by element in the order of the structure's list, and are given only where an element's atoms differ by 0.05 e or more.", "A Bader charge is not an oxidation state: in a salt it's usually smaller, and in an alloy it also counts how the atoms share the space.", "Our own script averages the atoms' charges, and gives any maximum of the density on a bond between two like atoms of a non-metal or metalloid to those atoms.", "Electrons between the atoms, as in an electride, count as an atom's unless the density has a maximum there."], "caution": "The crystal's structure or ground state is in some doubt; see the notes after the results.", "structure": {"cell": {"a": 10.47, "b": 11.869, "c": 14.434, "alpha": 105.03, "beta": 94.56, "gamma": 100.95}, "sites": [["Ba", "2i", 0.1703, 0.4799, 0.1175], ["Ba", "2i", 0.167, 0.3837, 0.8158], ["Ba", "2i", 0.1713, 0.888, 0.3193], ["Ba", "2i", 0.1744, 0.2825, 0.5134], ["Sr", "2i", 0.1666, 0.691, 0.7203], ["Sr", "2i", 0.172, 0.079, 0.9136], ["Sr", "2i", 0.1698, 0.7911, 0.0198], ["Sr", "2i", 0.1704, 0.9817, 0.6173], ["Sr", "2i", 0.1737, 0.5882, 0.4209], ["Sr", "2i", 0.1725, 0.1766, 0.2109], ["Sr", "2i", 0.4981, 0.243, 0.742], ["Sr", "2i", 0.4995, 0.4385, 0.3481], ["Sr", "2i", 0.4969, 0.6589, 0.9539], ["Ca", "2i", 0.4934, 0.8598, 0.5559], ["Ca", "2i", 0.4995, 0.9519, 0.8508]], "relaxed_in": "r²SCAN", "starting_structure": "a calculated one from the Alexandria database"}, "values": {"mean_charges_e": {"Ba": 0.28, "Sr": 0.07, "Ca": -0.87}, "charges_of_unlike_sites_e": {"Ba1": 0.26, "Ba2": 0.19, "Ba3": 0.27, "Ba4": 0.39, "Sr1": 0.26, "Sr2": 0.23, "Sr3": -0.02, "Sr4": -0.11, "Sr5": 0.04, "Sr6": -0.05, "Sr7": 0.28, "Sr8": -0.05, "Sr9": 0.05, "Ca1": -0.85, "Ca2": -0.9}, "mean_basin_volumes_Å3": {"Ba": 53.7, "Sr": 54.2, "Ca": 70.0}}, "ground_state": {"method": "r²SCAN", "program": "our DFT code", "energy_above_hull_meV_per_atom": 37, "magnetic_order": "none", "kind_of_order_is_decided_in_this_method": false}, "notes_on_the_results": {"notes": ["The remaining notes are on the crystal's structure and ground state.", "A rougher run with a net moment of 2 μB held in the primitive cell lay 21 meV per atom lower, so a state with moments probably lies lower."]}, "run_times": {"this_property": ["Our DFT code, r²SCAN single point with Bader charges (30 atoms, 60 k-points): 2.2 min on 16 vCPUs (Intel Xeon)."]}}